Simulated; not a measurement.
{"material": "amorphous SiO₂/largely crystalline HfO₂ with an oxide layer of 75% Ac and 25% Sr", "family": "dipole layers between amorphous silica and largely crystalline hafnia", "design": {"dopant": "Ac", "codopant": "Sr", "share": 25}, "added_cations_1e14_per_cm2": {"Ac": 5.44, "Sr": 1.81}, "method": "Learned potentials made this structure. NEP89 quenched the two films, and PET-MAD relaxed them, and then, with every mass set to 25 u, melted the middle of the stack at 5000 K, held it at 3200 K for 4.5 ps, cooled it to 1400 K in 9 ps and then to 100 K, and relaxed it. r²SCAN at 500 eV (PAW, Γ point, dipole correction) then relaxed it for up to 12 steps, towards 0.12 eV/Å. Atoms tagged 0 stayed where the potentials put them, and those tagged 2 moved as one body. The undoped stacks' and crystalline oxides' values were calculated beforehand in the DFT code, with the same PAW files. A threshold shift is the vacuum step of a blank, which is the same stack with a layer of HfO₂, less this stack's.", "check_against_measurements": "This method missed its check: for six elements, differences between mean shifts were 0.32 V off, where 0.25 was allowed and predicting no change gives 0.44. That supports a large change's direction, and not its size. The other quantities are unchecked. No measured shift was compared for Ac. Measured with Sr alone, in other stacks: the most negative of five caps of unknown dose (Kirsch et al., Applied Physics Letters, 2008), whose shifts were 0.25 to 0.6 V in size (Sivasubramani et al., VLSI Symposium 2007).", "limits": "There is no silicon channel, gate metal or fixed charge, and the layer was put at the interface by hand. The potentials have no explicit long-range electrostatics. PET-MAD's energies favour large dipoles more than r²SCAN's do, so it probably exaggerates differences between layers. The slab's free faces can set its gap. The melt's height is fixed by an assumed volume for each oxide, which the added thickness mostly repeats.", "note": "This is one small glass. Its step scatters from glass to glass by 0.6 to 1.2 V, depending on the layer, so only the mean of many is a prediction. A state's shares are as the DFT code divides it among the atoms, and another division would give other shares.", "zero_of_the_shifts": "The blank only adds HfO₂ to HfO₂, which should shift nothing, yet its vacuum step lies 0.26 ± 0.05 V from that of the stack with no layer, for an unknown cause. So the zero of these shifts is unsure by about that much, and those from the blank were mostly more negative than the measured ones.", "threshold_shift_of_all_cells_V": {"mean": -0.721, "standard_error": 0.079, "cells": 128, "mean_from_the_stack_with_no_layer": -0.456}, "r2SCAN": {"vacuum_step_hafnia_less_silica_eV": -1.209, "slab_gap_eV": 4.0, "highest_filled_state_shares": {"Si": 0.01, "O": 0.92, "Hf": 0.03, "Ac": 0.03, "Sr": 0.01}, "lowest_empty_state_shares": {"Si": 0.0, "O": 0.4, "Hf": 0.6, "Ac": 0.0, "Sr": 0.0}, "threshold_shift_V": -0.299, "largest_force_left_eV_per_angstrom": 0.324, "dopants": {"Ac": {"effective_coordination_number": 5.44, "oxygen_bond_angstrom": 2.525, "share_of_its_oxygens_on_Si": 0.57, "share_of_its_oxygens_on_Hf": 0.52}, "Sr": {"effective_coordination_number": 5.51, "oxygen_bond_angstrom": 2.555, "share_of_its_oxygens_on_Si": 0.27, "share_of_its_oxygens_on_Hf": 0.55}}, "Si_O_Si_bridges": 41, "oxygens_on_one_Si": 14, "O_O_bonds": 0}, "structure_from_the_learned_potentials": {"cell_angstrom": [10.5, 10.5, 30.0], "elements": "Si O O O O O O Si O Si O O Si O Si Si O O O O O O O Si O Si Si Si O Si O O Si O Si O O O Si Si O O O O O O Si Si O O O O O O Si Si O O O O O Si Si O O O O Si O Si O Si O Hf Hf O Hf Hf Hf O O Hf Hf O O Hf Hf O Hf O O O O O O O Hf O Hf Hf O O O Hf O O O O O O Hf O O Hf O O O Hf O O O Hf O O O Hf O Hf O O O O O O O Hf Hf O Hf Hf O O O O O O Ac O O O O Sr O O Ac O O Ac Ac O Ac Sr Ac", "tags": "0001010101010001011001101010100111000001011010011110001100101100101111101222212122212212112121222111122122112211111112222221122111212121122121111111111111111111111", "positions_angstrom": [[4.192, 7.309, 6.414], [10.113, 2.678, 7.09], [5.676, 0.878, 5.292], [4.572, 4.646, 12.358], [7.445, 2.252, 6.798], [5.786, 9.345, 12.623], [2.158, 2.069, 6.569], [5.545, 9.918, 11.128], [2.629, 6.923, 6.187], [9.717, 2.992, 13.203], [1.363, 6.406, 8.515], [2.45, 5.475, 10.831], [7.486, 5.762, 8.749], [6.693, 7.176, 8.635], [5.198, 10.013, 6.111], [8.28, 0.315, 9.905], [8.448, 8.192, 6.548], [7.75, 5.167, 10.223], [8.79, 5.041, 18.789], [10.499, 6.681, 6.147], [5.989, 3.708, 5.424], [8.524, 5.569, 16.203], [1.135, 7.648, 11.08], [3.377, 1.341, 7.364], [10.363, 9.178, 12.945], [1.363, 6.176, 6.887], [9.566, 0.105, 12.668], [5.959, 2.256, 6.174], [4.391, 0.55, 11.203], [1.162, 3.162, 7.25], [6.44, 9.789, 7.132], [9.287, 3.603, 11.767], [1.214, 6.291, 10.153], [9.369, 0.129, 11.056], [8.837, 1.728, 7.395], [5.156, 6.067, 6.055], [8.263, 9.516, 8.951], [6.666, 4.734, 7.794], [5.213, 7.354, 9.252], [9.528, 5.645, 17.461], [4.788, 8.552, 5.508], [3.903, 3.443, 10.094], [4.855, 6.008, 10.082], [4.737, 2.256, 7.274], [6.818, 0.348, 10.652], [1.644, 3.34, 8.806], [6.424, 5.077, 6.2], [2.986, 0.731, 12.06], [5.728, 6.286, 14.233], [3.506, 0.954, 13.567], [8.189, 10.432, 13.468], [8.926, 6.031, 8.065], [8.643, 1.626, 9.002], [3.774, 10.405, 6.78], [4.71, 5.008, 13.998], [9.041, 5.142, 11.249], [4.245, 7.67, 8.012], [7.83, 5.786, 5.7], [5.22, 8.664, 10.19], [1.404, 4.589, 6.564], [2.029, 7.94, 13.744], [1.331, 8.562, 12.43], [8.938, 6.659, 6.554], [8.978, 0.225, 6.782], [10.344, 1.484, 13.019], [2.813, 1.052, 8.862], [10.359, 5.48, 10.393], [2.626, 2.442, 9.772], [2.185, 1.912, 11.249], [3.952, 4.89, 10.859], [8.767, 6.151, 12.439], [8.029, 9.513, 7.34], [4.304, 1.638, 20.281], [9.468, 1.605, 24.281], [4.22, 9.438, 23.18], [0.721, 8.0, 24.704], [5.969, 1.603, 24.282], [1.144, 3.39, 18.866], [9.468, 6.854, 24.28], [4.086, 4.336, 21.117], [2.47, 8.322, 22.888], [7.718, 9.441, 23.183], [2.469, 6.851, 24.277], [10.205, 7.063, 17.689], [0.716, 5.559, 24.647], [0.719, 4.188, 23.178], [9.267, 5.792, 20.647], [7.714, 5.561, 24.654], [2.671, 0.574, 20.623], [0.729, 9.84, 21.028], [7.72, 2.754, 24.707], [7.915, 1.675, 20.665], [5.969, 3.074, 22.892], [3.854, 10.361, 16.85], [7.72, 8.003, 24.708], [4.218, 8.0, 24.706], [7.718, 4.191, 23.181], [1.174, 1.919, 20.409], [9.266, 3.236, 15.871], [6.094, 0.776, 20.606], [7.31, 9.586, 20.941], [2.469, 3.071, 22.886], [4.217, 2.75, 24.706], [5.95, 8.186, 20.417], [7.714, 0.312, 24.656], [9.457, 0.352, 22.696], [6.018, 4.256, 18.77], [3.298, 5.274, 14.683], [0.721, 2.75, 24.705], [2.464, 0.347, 22.695], [2.65, 5.818, 20.505], [2.372, 7.561, 19.482], [10.149, 7.435, 20.354], [3.522, 8.75, 18.034], [2.252, 10.119, 18.969], [4.586, 6.693, 20.498], [9.81, 10.179, 18.787], [0.72, 9.438, 23.179], [9.468, 8.326, 22.892], [5.964, 0.351, 22.696], [0.716, 0.309, 24.649], [4.219, 4.189, 23.179], [2.466, 5.597, 22.694], [6.46, 1.282, 18.638], [5.863, 0.856, 15.338], [5.969, 6.852, 24.28], [5.963, 5.6, 22.694], [5.862, 5.09, 20.569], [4.45, 9.62, 20.985], [0.659, 4.756, 20.783], [4.219, 0.309, 24.651], [2.301, 2.377, 17.691], [5.97, 8.325, 22.892], [5.558, 8.429, 18.503], [9.457, 5.601, 22.695], [7.754, 3.027, 19.008], [9.846, 0.851, 20.412], [9.469, 3.076, 22.892], [2.469, 1.602, 24.279], [0.595, 8.58, 19.062], [4.219, 5.558, 24.65], [7.624, 2.927, 16.996], [7.709, 4.235, 21.028], [2.515, 4.849, 18.829], [9.782, 1.427, 16.079], [9.715, 2.489, 18.992], [6.188, 6.459, 16.706], [6.862, 8.422, 15.627], [3.952, 7.492, 16.469], [5.345, 3.688, 14.741], [0.147, 4.44, 17.143], [1.303, 0.468, 16.688], [7.281, 6.697, 20.386], [2.165, 9.855, 11.924], [1.732, 6.518, 15.747], [1.626, 8.583, 17.099], [0.056, 3.837, 14.279], [4.749, 2.243, 17.099], [7.688, 7.925, 13.452], [8.292, 2.856, 14.055], [4.452, 9.35, 14.757], [7.822, 0.109, 16.704], [6.184, 1.922, 13.362]]}, "structure_after_r2SCAN": {"cell_angstrom": [10.5, 10.5, 30.0], "elements": "Si O O O O O O Si O Si O O Si O Si Si O O O O O O O Si O Si Si Si O Si O O Si O Si O O O Si Si O O O O O O Si Si O O O O O O Si Si O O O O O Si Si O O O O Si O Si O Si O Hf Hf O Hf Hf Hf O O Hf Hf O O Hf Hf O Hf O O O O O O O Hf O Hf Hf O O O Hf O O O O O O Hf O O Hf O O O Hf O O O Hf O O O Hf O Hf O O O O O O O Hf Hf O Hf Hf O O O O O O Ac O O O O Sr O O Ac O O Ac Ac O Ac Sr Ac", "tags": "0001010101010001011001101010100111000001011010011110001100101100101111101222212122212212112121222111122122112211111112222221122111212121122121111111111111111111111", "positions_angstrom": [[4.192, 7.309, 6.414], [10.113, 2.678, 7.09], [5.676, 0.878, 5.292], [4.37, 4.748, 12.344], [7.445, 2.252, 6.798], [5.886, 9.34, 12.534], [2.158, 2.069, 6.569], [5.498, 9.92, 11.097], [2.629, 6.923, 6.187], [9.723, 2.908, 13.046], [1.363, 6.406, 8.515], [2.364, 5.457, 10.784], [7.486, 5.762, 8.749], [6.693, 7.176, 8.635], [5.198, 10.013, 6.111], [8.196, 0.33, 9.89], [8.448, 8.192, 6.548], [7.718, 5.107, 10.198], [8.171, 5.549, 18.279], [10.499, 6.681, 6.147], [5.989, 3.708, 5.424], [8.136, 6.047, 15.655], [1.038, 7.652, 10.968], [3.377, 1.341, 7.364], [10.353, 9.122, 12.895], [1.363, 6.176, 6.887], [9.475, 0.004, 12.715], [5.959, 2.256, 6.174], [4.321, 0.546, 11.34], [1.162, 3.162, 7.25], [6.44, 9.789, 7.132], [9.391, 3.479, 11.569], [1.142, 6.275, 10.117], [9.174, 0.135, 11.127], [8.837, 1.728, 7.395], [5.156, 6.067, 6.055], [8.263, 9.516, 8.951], [6.666, 4.734, 7.794], [5.213, 7.354, 9.252], [9.044, 6.038, 16.985], [4.788, 8.552, 5.508], [3.893, 3.45, 10.087], [4.82, 6.015, 10.064], [4.737, 2.256, 7.274], [6.672, 0.422, 10.495], [1.644, 3.34, 8.806], [6.424, 5.077, 6.2], [2.805, 0.725, 12.027], [5.503, 6.417, 14.156], [3.025, 0.95, 13.59], [8.207, 10.322, 13.647], [8.926, 6.031, 8.065], [8.643, 1.626, 9.002], [3.774, 10.405, 6.78], [4.588, 5.075, 13.968], [9.028, 5.048, 11.208], [4.245, 7.67, 8.012], [7.83, 5.786, 5.7], [5.135, 8.701, 10.13], [1.404, 4.589, 6.564], [2.074, 7.914, 13.549], [1.295, 8.547, 12.299], [8.938, 6.659, 6.554], [8.978, 0.225, 6.782], [10.34, 1.362, 13.043], [2.813, 1.052, 8.862], [10.288, 5.477, 10.314], [2.618, 2.451, 9.76], [2.098, 1.944, 11.201], [3.87, 4.922, 10.821], [8.74, 5.972, 12.455], [8.029, 9.513, 7.34], [3.761, 1.964, 19.786], [8.827, 2.092, 23.865], [3.579, 9.925, 22.764], [0.08, 8.486, 24.288], [5.328, 2.09, 23.866], [0.667, 3.593, 18.3], [8.827, 7.341, 23.864], [3.437, 4.761, 20.71], [1.829, 8.809, 22.472], [7.077, 9.928, 22.767], [1.828, 7.338, 23.861], [9.804, 7.419, 17.198], [0.075, 6.046, 24.231], [0.078, 4.675, 22.762], [8.682, 6.227, 20.192], [7.073, 6.048, 24.238], [2.099, 0.95, 20.213], [0.136, 10.299, 20.663], [7.079, 3.24, 24.291], [7.298, 2.059, 20.292], [5.328, 3.561, 22.476], [3.411, 10.671, 16.448], [7.079, 8.49, 24.292], [3.577, 8.487, 24.29], [7.076, 4.678, 22.765], [0.66, 2.33, 19.957], [8.922, 3.424, 15.594], [5.542, 1.076, 20.068], [6.727, 9.944, 20.621], [1.828, 3.558, 22.47], [3.576, 3.237, 24.29], [5.312, 8.551, 20.146], [7.073, 0.799, 24.24], [8.816, 0.839, 22.28], [5.422, 4.575, 18.386], [3.297, 5.2, 14.928], [0.08, 3.237, 24.289], [1.824, 0.834, 22.279], [1.975, 6.188, 20.046], [1.695, 7.946, 19.124], [9.436, 7.894, 19.791], [2.993, 9.226, 17.72], [1.637, 10.503, 18.584], [3.976, 7.034, 19.828], [9.115, 10.538, 18.502], [0.078, 9.925, 22.763], [8.827, 8.813, 22.476], [5.323, 0.838, 22.28], [0.075, 0.796, 24.233], [3.578, 4.676, 22.763], [1.825, 6.084, 22.278], [6.022, 1.693, 18.19], [5.645, 0.974, 15.059], [5.328, 7.338, 23.864], [5.322, 6.087, 22.278], [5.231, 5.448, 20.15], [3.753, 9.982, 20.656], [0.038, 5.259, 20.445], [3.578, 0.796, 24.235], [1.782, 2.648, 17.091], [5.329, 8.811, 22.476], [5.039, 9.26, 18.358], [8.816, 6.088, 22.279], [7.212, 3.412, 18.626], [9.266, 1.266, 20.032], [8.828, 3.562, 22.476], [1.828, 2.089, 23.863], [0.016, 9.01, 18.527], [3.578, 6.045, 24.234], [7.224, 3.422, 16.621], [7.115, 4.67, 20.604], [1.856, 5.202, 18.359], [9.481, 1.698, 16.05], [9.161, 2.936, 18.674], [5.784, 6.646, 16.743], [6.513, 8.582, 15.64], [3.598, 7.738, 16.445], [5.325, 3.727, 14.492], [-0.373, 4.788, 16.771], [1.142, 0.851, 15.516], [6.616, 7.062, 19.875], [2.057, 9.845, 11.7], [1.548, 6.618, 15.692], [1.175, 8.99, 16.647], [0.0, 3.778, 14.135], [4.34, 2.531, 16.562], [7.673, 7.719, 13.676], [8.214, 2.834, 13.74], [4.352, 9.361, 14.567], [7.496, 0.234, 16.496], [6.088, 1.955, 13.093]]}, "run_times": ["melt and quench of 2 cells with the learned potential PET-MAD, 64 runs (163 atoms): 2,123 to 6,211 s each on 4 vCPUs (AMD EPYC, Intel Xeon).", "r²SCAN relaxation, 128 runs (163 atoms): 343 to 2,501 s each on 16 vCPUs (AMD EPYC, Intel Xeon).", "HSE06 single point, 4 runs (163 atoms): 776 to 2,224 s each on 16 vCPUs (AMD EPYC, Intel Xeon)."]}